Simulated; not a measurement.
{"formula": "CdSc2S4", "space_group": "Fd-3m", "property": "the gap and the moments in a hybrid functional", "method": {"name": "a hybrid functional, starting from the crystal as relaxed in r²SCAN", "program": "dft", "settings": {"hybrid": "r2SCAN0"}, "run_in": "r²SCAN0", "as_run": ["The DFT code calculated the crystal as relaxed in r²SCAN, with no atom moved, in r²SCAN0, which has 25% exact exchange at every range, with the rest of exchange and correlation from r²SCAN."], "in_general": "Bands and any moments are made self-consistent in the hybrid from the ground state's magnetic order, with atoms held and without spin–orbit coupling. The less a crystal screens, the more exact exchange it needs. In our tests against 125 nonmagnetic solids' measured gaps, HSE06 was mostly nearer where PBE0 gave under 5 eV, which averaged 0.5 too wide. PBE0 was nearer above. Beyond 6.5 eV both fell short. The DFT code gives the levels and the moments, and our own scripts find the band edges among them."}, "notes": ["The DFT code calculated the crystal as relaxed in r²SCAN, with no atom moved, in r²SCAN0, which has 25% exact exchange at every range, with the rest of exchange and correlation from r²SCAN."], "values": {"band_gap_by_r²SCAN0_in_eV": 2.93}, "structure": {"origin_choice": 2, "cell": {"a": 10.774}, "sites": [["Cd", "8a", 0.125, 0.125, 0.125], ["Sc", "16d", 0.5, 0.5, 0.5], ["S", "32e", 0.2603, 0.2603, 0.2603]], "relaxed_in": "r²SCAN", "starting_structure": "a calculated one from the Materials Project"}, "notes_on_the_results": {"notes": ["Band gap (r²SCAN0): 2.93 eV, direct, at Γ. r²SCAN's own gap is 1.36 eV, and direct."]}, "run_times": {"this_calculation": ["r²SCAN0 single point (14 atoms, 4×4×4 k-mesh): 20 s on 16 vCPUs (AMD EPYC)."]}}